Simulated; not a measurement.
{"formula": "Ca2ZrF8", "space_group": "I-42m", "property": "effective masses", "method": {"name": "r²SCAN without spin–orbit coupling or phonons, as the bare bands' conductivity masses, averaged over each edge's carriers at 300 K", "program": "The DFT code and BoltzTraP2 26.3.1"}, "notes": ["A carrier's mass is the harmonic mean over directions.", "The distance to the next band is the least at one k-point, among the states within 0.1 eV of the edge.", "A density-of-states mass gives the effective density of states at 300 K, and can lie under the conductivity mass where a band isn't parabolic.", "Coordinates of k are in the reciprocal axes of the conventional cell.", "The remaining notes are on the crystal's structure and ground state.", "The gap of a halide in r²SCAN is typically 25 to 35% too narrow, by our tests."], "caution": "Some of these results are doubtful; see the notes after them.", "values": {"electron_mass_mₑ": 11, "electron_masses_by_direction_mₑ": {"in the ab plane": 13, "along c": 8.3}, "electron_density_of_states_mass_mₑ": 7.8, "effective_density_of_conduction_states_at_300_K_per_cm3": 5.5e+20, "conduction_bottom_at": "zone-boundary point k = (0, 0, 1)", "distance_to_the_next_conduction_band_eV": 0.74, "hole_mass_mₑ": 16, "hole_masses_by_direction_mₑ": {"in the ab plane": 13, "along c": 28}, "hole_density_of_states_mass_mₑ": 14, "effective_density_of_valence_states_at_300_K_per_cm3": 1.3e+21, "valence_top_at": "zone-boundary point k = (0, 0, 1)", "distance_to_the_next_valence_band_eV": 0.0}, "structure": {"cell": {"a": 5.2, "c": 11.217}, "sites": [["Ca", "4e", 0, 0, 0.3274], ["Zr", "2a", 0, 0, 0], ["F", "8i", 0.1792, 0.1792, 0.1633], ["F", "8i", 0.2393, 0.2393, 0.4442]], "relaxed_in": "r²SCAN", "starting_structure": "a calculated one, made by putting other elements into a structure from the Materials Project or the Crystallography Open Database and relaxing it with the learned potential PET-OMat"}, "ground_state": {"method": "r²SCAN", "program": "dft", "energy_above_hull_meV_per_atom": 35, "magnetic_order": "none"}, "notes_on_the_results": {"on_the_method": {"known_error": "We have no test on bands as narrow as its electrons' and holes', whose masses depend strongly on the functional, and whose real carriers often hop as small polarons."}}, "run_times": {"this_property": ["r²SCAN single point with band energies, 3 runs (11 atoms, 75 k-points): from 10 s (bands at 28 k-points) to 23 s (bands at 127 k-points) on 4 vCPUs (AMD EPYC), summing to 46 s.", "r²SCAN single point with band energies, 2 runs (11 atoms, 75 k-points, bands at 320 k-points): 16 to 19 s each on 16 vCPUs (AMD EPYC).", "BoltzTraP2, band interpolation and Boltzmann transport (11 atoms, 8 bands, 173 irreducible k-points): 5 s on 4 vCPUs (AMD EPYC).", "Together these used 13 vCPU-minutes."]}}